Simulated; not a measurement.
{"formula": "HfAl2Ge", "space_group": "I4/mmm", "property": "electric field gradients and quadrupole couplings", "method": {"name": "r²SCAN", "program": "dft", "known_error": "In our tests on 74 crystals, 83 quadrupole couplings of various elements lay typically 10% from the measured ones, and within 25% four times in five, though small ones can be far off."}, "notes": ["The gradients are for atoms at rest. Vzz is the tensor's principal value of largest size. A coupling is the size of eQVzz/h, for the isotope's tabulated quadrupole moment Q (Stone, IAEA, INDC(NDS)-0833, 2021).", "Spin–orbit coupling is left out, which can move the gradients at and beside Hf. In our tests it moved some heavy elements' by next to nothing, and Bi's in Bi₂Se₃ by over half."], "caution": "Some of these results are doubtful; see the notes after them.", "structure": {"cell": {"a": 3.862, "c": 9.057}, "sites": [["Hf", "2a", 0, 0, 0], ["Al", "4d", 0, 0.5, 0.25], ["Ge", "2b", 0, 0, 0.5]], "relaxed_in": "r²SCAN", "starting_structure": "a calculated one from the Alexandria database"}, "values": {"sites": {"Hf": {"Vzz_1e21_V_per_m2": -12.2, "asymmetry": 0.0, "isotope": "177Hf", "quadrupole_coupling_size_MHz": 991, "highest_NQR_line_MHz": 212}, "Al": {"Vzz_1e21_V_per_m2": 0.42, "asymmetry": 0.0, "Vzz_axis": "along c", "isotope": "27Al", "quadrupole_coupling_size_MHz": 1.5, "highest_NQR_line_MHz": 0.451}, "Ge": {"Vzz_1e21_V_per_m2": 17.3, "asymmetry": 0.0, "isotope": "73Ge", "quadrupole_coupling_size_MHz": 81.8, "highest_NQR_line_MHz": 13.6}}}, "ground_state": {"method": "r²SCAN", "program": "dft", "energy_above_hull_meV_per_atom": 33, "magnetic_order": "none"}, "notes_on_the_results": {"notes": ["By Löwdin's projections, Al's p orbital along the axis of Vzz holds 0.72 electrons, and the two across it 0.72 each on average. These counts move charge from anions to cations, so they compare only between sites with like neighbours, and to about 0.03 electron. In our tests an imbalance of under 0.2 electron followed the gradient poorly.", "At Hf and Ge, a coarser mesh of k-points may change the gradient by up to a quarter, or by 0.04 × 10²¹ V/m² where it is small."]}, "run_times": {"this_property": ["r²SCAN single point with electric field gradients (4 atoms, 16,200 k-points): 13 s on 16 vCPUs (AMD EPYC).", "r²SCAN single point with electric field gradients (4 atoms, 6,561 k-points): 25 s on 4 vCPUs (AMD EPYC).", "r²SCAN single point (4 atoms, 3,200 k-points): 18 s on 4 vCPUs (AMD EPYC).", "Together these used 6.3 vCPU-minutes."]}}